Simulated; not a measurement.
{"formula": "Sc2TiNi9", "space_group": "P4/mmm", "property": "optical response and colour of a metal", "method": {"name": "r²SCAN", "program": "dft", "known_error": "In our tests on 21 metals, its reflectance near 633 nm missed the measured one by 4 percentage points in the median, but by 19 to 28 in copper, TiN and AuAl₂, and in an earlier test by 38 in VN."}, "notes": ["The spectrum is that of independent particles, without local fields or spin–orbit coupling. The free electrons' damping isn't calculated, but taken as 0.1 eV. The transitions between bands are smeared by 0.1 eV, and their lifetimes, which would smooth peaks and dips, are left out.", "A reflectance is a flat surface's at normal incidence, and the colour is that of its mirror reflection in daylight. They and ε are means over polarisations. The film is free-standing and has that mean ε, and the sunlight is AM1.5G. The sphere is far smaller than the wavelength, and a value for a range is a mean over photon energy.", "These are the figures of the magnetic order that is given, and can change much with that order. The plasma energy and colour can be far off if the moments are false.", "The lowest plasmon is taken as the first energy at which ε₁ rises through zero with an ε₂ under 2, or under 5 if that zero is sharp. The strongest peak of energy loss can lie far higher. Over 8 eV ε₁ often grazes zero, so the plasmon can be many eV wide, and another zero could have counted. Its energy hasn't been tested against measurement."], "caution": "The crystal's structure or ground state is in some doubt; see the notes after the results.", "values": {"unscreened_plasma_energy_of_free_electrons_eV": 3.36, "polarisation_of_plasmon_and_onset": "none, as they are those of the mean ε", "lowest_plasmon_eV": 10.96, "interband_onset_eV": null, "reflectance_percent": {"450 nm": 61, "550 nm": 64, "633 nm": 67, "650 nm": 66}, "permittivity_at_633_nm": {"ε1": 0.05, "ε2": 48}, "interband_ε2": {"0.5 eV": 17, "0.75 eV": 17, "1 eV": 25, "1.25 eV": 27, "1.5 eV": 40, "2 eV": 46, "3 eV": 22, "5 eV": 7.9}, "colour_CIELAB": {"L*": 84, "a*": 2, "b*": 3, "C*": 3}, "sunlight_absorbed_by_an_opaque_piece_percent": 40, "daylight_through_a_10_nm_film_percent": 12, "width_of_hyperbolic_range_eV": 0.0, "absorption_of_a_small_sphere_in_water_um2_per_um3": {"400 to 700 nm": 9.1, "700 to 1350 nm": 2.2}, "mean_interband_ε2_from_800_to_2500_nm": 25}, "structure": {"cell": {"a": 3.64, "c": 10.89}, "sites": [["Sc", "2g", 0, 0, 0.3312], ["Ti", "1a", 0, 0, 0], ["Ni", "1c", 0.5, 0.5, 0], ["Ni", "2e", 0, 0.5, 0.5], ["Ni", "2h", 0.5, 0.5, 0.329], ["Ni", "4i", 0, 0.5, 0.1581]], "relaxed_in": "r²SCAN", "starting_structure": "a calculated one from the Alexandria database"}, "ground_state": {"method": "r²SCAN", "program": "dft", "energy_above_hull_meV_per_atom": 24, "magnetic_order": "ferromagnetic", "kind_of_order_is_decided_in_this_method": false}, "notes_on_the_results": {"notes": ["The free electrons' plasma energy is 3.36 eV (3.4 across c and 3.3 along c). The mean ε₁ first rises through zero at 0.52 eV, but with an ε₂ of 26 that is too damped to count as a plasmon. The lowest zero that is sharp, or has little loss, is the plasmon at 10.96 eV.", "Up to 8 eV, the mean ε₂ of the transitions between bands has a local peak of 51 at 1.8 eV. It is already over 1 at 0.3 eV, the lowest energy that is looked at, so no onset is given. A clear window, in which it stays under 1 just above the plasmon, is looked for only where the plasmon lies under 5 eV.", "At 633 nm, by axis, ε is −0.47 + 50i across c and 1.1 + 44i along c. Depending on the polarisation, it reflects 67% across c and 65% along c, a contrast of 2 points.", "The absorption of a small sphere of it in water has no strong, clear peak between 0.5 and 5 eV, but rises to 62 μm² per μm³ by 5 eV. The sphere's plasmon needs ε₁ near −3.5 and a small ε₂.", "From 2.31 eV to 2.45 eV, ε₁ is negative for one polarisation and positive for another. But to count as hyperbolic it has to be larger in size than ε₂ in both, and no such range is 0.05 eV wide. Within that stretch it comes nearest at 2.36 eV, where ε is −6.4 + 28i across c and 1.2 + 28i along c.", "The remaining notes are on the crystal's structure and ground state.", "The magnetic order is undecided, since the lowest states are too close to rank with confidence. DFT often gives a metal weak moments that the real one lacks, so this one's may not be real."]}, "run_times": {"this_property": ["r²SCAN single point with independent-particle optics (12 atoms, 784 k-points, 196-point k-mesh for the optics, 206 bands, k·p interpolation between the k-points, spin-polarised): 91 s on 16 vCPUs (AMD EPYC)."]}}